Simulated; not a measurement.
{"formula": "Cs2NaCu2Cl6", "space_group": "C2/m", "property": "band gap", "method": {"name": "HSE06, without phonons or spin–orbit coupling", "program": "dft", "known_error": "In our tests on 44 magnetic insulators of 3d metals, HSE06 missed the measured gap, mostly an edge of absorption, by 0.7 eV on average, and was usually too wide."}, "notes": ["The least direct gap is taken within one spin.", "HSE06's band edges were sought on its k-mesh, at points where the ground state's bands lie at or near their edges, and where its own levels pointed to a narrower gap. So a place that symmetry doesn't fix is usually taken from those bands, and is only rough.", "Coordinates of k are in the reciprocal axes of the conventional cell.", "The remaining notes are on the crystal's structure and ground state.", "r²SCAN binds monovalent Cu in halides too weakly against divalent Cu and the metal, by 0.3 to 0.5 eV for each Cu atom in our tests against measurement. So it makes the real CuCl, CuBr and CuI unstable, and halides with less Cu too stable.", "Without a U, r²SCAN+rVV10 can turn an insulating oxide or halide with moments into a metal.", "r²SCAN+rVV10 can give a metal moments that are too large, or that the real one lacks, and can choose the wrong order."], "caution": "The crystal's structure or ground state is in some doubt; see the notes after the results.", "structure": {"cell": {"a": 12.985, "b": 7.206, "c": 7.585, "beta": 119.76}, "sites": [["Cs", "4i", 0.2305, 0, 0.7121], ["Na", "2a", 0, 0, 0], ["Cu", "4i", 0.4311, 0, 0.29], ["Cl", "4i", 0.2445, 0, 0.2079], ["Cl", "8j", 0.0276, 0.2526, 0.2855]], "relaxed_in": "r²SCAN+rVV10", "starting_structure": "a calculated one from the Alexandria database"}, "values": {"band_gap_eV": 0.1, "gap_type": "indirect", "valence_top_at": "zone-boundary point k = (0, 0, 0.5)", "conduction_bottom_at": "near k = (0, 0.5, 0.5)", "least_direct_gap_eV": 0.43, "least_direct_gap_at": "near k = (1, 0.3, −0.5)", "sizes_of_the_largest_moments_within_atomic_spheres_μB": {"Cu": 0.35}}, "ground_state": {"method": "r²SCAN+rVV10", "program": "dft", "energy_above_hull_meV_per_atom": 38, "band_gap_eV": 0.0, "magnetic_order": "ferromagnetic", "kind_of_order_is_decided_in_this_method": false}, "notes_on_the_results": {"notes": ["Both edges belong to the minority spin.", "The remaining notes are on the crystal's structure and ground state.", "The crystal's relaxation moved far from the starting structure.", "The magnetic order is undecided, since the lowest states are too close to rank with confidence.", "The ground state's Fermi level lies about 0.2 eV above a gap of about 0.4 eV, with 1 electron between them for every 11 atoms, and about 0.2 eV below a gap of about 3.2 eV, with 1 hole between them for every 11 atoms."]}, "run_times": {"this_property": ["HSE06 single point with band energies, 3 runs (11 atoms, 48 k-points, spin-polarised): from 63 s (bands at 5 k-points) to 84 s (bands at 14 k-points) on 16 vCPUs (Intel Xeon), summing to 3.7 min.", "PBEsol+U single point, 2 runs (11 atoms, 2×2×2 k-mesh, spin-polarised): 8 s each on 4 vCPUs (Intel Xeon).", "PBEsol+U search for the lowest filling of the orbitals (11 atoms, 2×2×2 k-mesh, spin-polarised, light settings): 20 s on 4 vCPUs (Intel Xeon).", "Together these used 62 vCPU-minutes."]}}